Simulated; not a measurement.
{"formula": "MnPt5Ge", "space_group": "P4/mmm", "property": "electric field gradients and quadrupole couplings", "method": {"name": "r²SCAN", "program": "dft", "known_error": "These runs use the DFT code's usual PAW data, as the ground state did."}, "notes": ["The gradients are for atoms at rest. Vzz is the tensor's principal value of largest size. A coupling is the size of eQVzz/h, for the isotope's tabulated quadrupole moment Q (Stone, IAEA, INDC(NDS)-0833, 2021). A site's number counts its element's sites in the structure's order.", "Spin–orbit coupling is left out, which can move the gradients at and beside Pt. In our tests it moved some heavy elements' by next to nothing, and Bi's in Bi₂Se₃ by over half.", "The gradients are those of the magnetic state, whose order, uneven filling of the orbitals or slight distortion can give a site a gradient or an asymmetry that the structure's symmetry forbids. Where it makes a site's atoms differ, the largest is given. An NQR line leaves out the hyperfine field of that order, which would split it.", "The remaining notes are on the crystal's structure and ground state.", "r²SCAN can give a metal moments that are too large, or that the real one lacks, and can choose the wrong order."], "caution": "Some of these results are doubtful; see the notes after them.", "values": {"sites": {"Mn": {"Vzz_1e21_V_per_m2": -0.25, "asymmetry": 0.0, "isotope": "55Mn", "quadrupole_coupling_size_MHz": 1.98, "highest_NQR_line_MHz": 0.594}, "Pt1": {"Vzz_1e21_V_per_m2": -7.47, "asymmetry": 0.0, "Vzz_axis": "along c"}, "Pt2": {"Vzz_1e21_V_per_m2": -4.36, "asymmetry": 0.84, "Vzz_axis": "at right angles to c"}, "Ge": {"Vzz_1e21_V_per_m2": 0.65, "asymmetry": 0.0, "isotope": "73Ge", "quadrupole_coupling_size_MHz": 3.1, "highest_NQR_line_MHz": 0.516}}}, "structure": {"cell": {"a": 3.921, "c": 7.151}, "sites": [["Mn", "1a", 0, 0, 0], ["Pt", "1c", 0.5, 0.5, 0], ["Pt", "4i", 0, 0.5, 0.2776], ["Ge", "1d", 0.5, 0.5, 0.5]], "relaxed_in": "r²SCAN", "starting_structure": "a calculated one, made by putting other elements into a structure from the Materials Project or the Crystallography Open Database and relaxing it with the learned potential PET-OMat"}, "ground_state": {"method": "r²SCAN", "program": "dft", "energy_above_hull_meV_per_atom": 0, "magnetic_order": "ferromagnetic"}, "notes_on_the_results": {"notes": ["By Löwdin's projections in the DFT code, Pt1's d orbitals hold 9.10 electrons, and dxy + dx²−y² − (dxz + dyz)/2 − dz² is +0.06, with z along the axis of Vzz; Pt2's d orbitals hold 9.03 electrons, and dxy + dx²−y² − (dxz + dyz)/2 − dz² is +0.14, with z along the axis of Vzz. These counts move charge from anions to cations, so they compare only between sites with like neighbours, and to about 0.03 electron. A positive imbalance makes Vzz more positive, but uneven p orbitals, which aren't counted, often outweigh it.", "The gradient at Pt1 and Pt2 is what is left of large parts that cancel.", "At Mn and Ge, a coarser mesh of k-points may change the gradient by up to a quarter, or by 0.04 × 10²¹ V/m² where it is small.", "We haven't compared a gradient at Pt1 and Pt2 with measurement, so the known error doesn't cover it.", "Where the asymmetry is near 1, Vzz's sign and axis say little."]}, "run_times": {"this_property": ["r²SCAN single point with electric field gradients, 3 runs (7 atoms, 3,584 k-points, spin-polarised): 44 s to 2.2 min each on 16 vCPUs (Intel Xeon), summing to 4.3 min.", "r²SCAN search for the lowest filling of the orbitals with electric field gradients (7 atoms, 3,584 k-points, spin-polarised): 50 s on 16 vCPUs (Intel Xeon).", "r²SCAN single point with electric field gradients on a coarser k-mesh as a check, 3 runs (7 atoms, 1,690 k-points, spin-polarised): 59 to 81 s each on 4 vCPUs (Intel Xeon), summing to 3.6 min.", "r²SCAN search for the lowest filling of the orbitals with electric field gradients on a coarser k-mesh as a check (7 atoms, 1,690 k-points, spin-polarised): 90 s on 4 vCPUs (Intel Xeon).", "r²SCAN single point (7 atoms, 810 k-points, spin-polarised): 62 s on 4 vCPUs (AMD EPYC).", "Together these used 1.8 vCPU-hours."]}}